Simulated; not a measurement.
{"material": "Rh(001) on La₂SiO₅(−101) (X1 oxyorthosilicate structure)", "family": "metal films on oxides and halides", "design": {"metal": "Rh(001)", "substrate": "La2SiO5(-101)"}, "interface": "Rh(001) on La₂SiO₅(−101) (X1 oxyorthosilicate structure)", "metal_structure": "fcc", "model": "A clean film on a clean face, at 0 K. It is strained to a common cell with at least six of its atoms to a layer, and never to a smaller one or a multiple of that, even where the two lattices match, so it usually meets the face at many different sites. The work of adhesion is the work to part them, or twice the metal's surface energy if that is less. The contact angle follows from it by the Young–Dupré equation.", "method": "r²SCAN+rVV10 with PAW at 450 eV, in the DFT code. The learned potential PET-MAD searched for the face's reconstruction and the film's placing, and DFT relaxed the lowest that it found, with the ceramic's lower half held and the film's outer layers rigid. There is no dipole correction. Each material's crystal and surface energy, and an insulator's band edges, were calculated once beforehand, and aren't among this design's timed runs.", "check_against_measurements": {"summary": "The work of adhesion was compared with published wetting, mostly read at second hand (Harding 1970, Ogino 1973, Li 1992, Gladkikh 2015, and others). Nearly all is of liquid drops, whose works were divided by 0.78, the median ratio of the liquids' measured tensions to the calculated surface energies. On 46 pairs, changes were 0.73 J/m² off, against 0.84 for predicting none, but changes of substrate alone were no better than predicting none, and Fe, Co and Ni on silica came out about 1 J/m² too low. So the least change is supported only for a change of metal. A single contact angle, fitted to all pairs, does better, at 0.60. Pairs that reacted in the laboratory were left out, though some are allowed here, such as Ti on MgO. The angle was not scored, and the height and the barrier are unchecked. Three pairs that were found later, on Y₂O₃ and BaTiO₃, were missed by 0.4 to 0.6 J/m², and leave those figures nearly as they are. Only 16 of the listed crystals were compared, so the rest are unchecked, as are films of Sb, Bi and compounds.", "properties": {"work of adhesion": {"bar": "missed, with an error in a change of 0.73 J/m² where at most 0.45 was allowed, and 73% of signs right where 80% were needed", "least_change_taken_as_resolved": "0.8 J/m²"}}, "failed": {"a work of adhesion's change between two substrates": "an error in a change of 0.68 J/m², against a bar of 0.45 and 0.60 for predicting no change"}}, "work_of_adhesion_J_per_m2": 1.39, "work_to_part_J_per_m2": 1.39, "work_to_part_before_sides_relax_J_per_m2": 1.7, "work_to_part_by_PET_MAD_J_per_m2": 0.86, "given_back_as_sides_relax_J_per_m2": {"film": 0.09, "ceramic": 0.22}, "contact_angle_degrees": 123, "metal_surface_energy_J_per_m2": 3.08, "ceramic_surface_energy_mean_of_both_faces_J_per_m2": 0.92, "first_layer_above_highest_ceramic_atom_angstrom": 1.61, "first_layer_to_nearest_ceramic_atom": {"Rh–O": {"least_angstrom": 2.07, "mean_angstrom": 2.62, "film_atoms": 20, "film_atoms_near_the_least": 11, "near_means_within_angstrom": 0.35}, "Rh–La": {"least_angstrom": 2.77, "mean_angstrom": 3.34, "film_atoms": 20, "film_atoms_near_the_least": 4, "near_means_within_angstrom": 0.35}, "Rh–Si": {"least_angstrom": 3.02, "mean_angstrom": 3.78, "film_atoms": 20, "film_atoms_near_the_least": 6, "near_means_within_angstrom": 0.35}}, "in_the_top_angstrom_of_a_cell_of_the_bare_face": "5 O and 2 La", "area_angstrom2": 144.9, "film_principal_strains": [0.0247, -0.015], "angle_as_laid_between_film_shortest_in_plane_bond_and_face_shortest_repeat_degrees": 46.1, "k_mesh": [4, 2, 1], "electron_barrier_with_HSE06_edges_eV": 3.07, "ceramic_HSE06_gap_on_its_mesh_eV": 6.28, "barrier_range_over_the_middle_atoms_eV": 0.39, "barrier_definition": "The bulk's HSE06 conduction edge, lined up on the electrostatic potential at the slab's middle atoms, less the slab's r²SCAN+rVV10 Fermi level. The range is the span of those atoms' line-ups. That span is between single sites of a thin, relaxed slab, and isn't the mean's error. In 173 test designs the innermost atoms alone moved the mean by at most about 0.25 eV.", "bulk_HSE06_and_r2SCAN_edges_seconds_on_16_CPUs": 377, "crystals": ["La₂SiO₅ is indexed in P21/c, with a = 9.288 Å, b = 7.463 Å, c = 7.031 Å, β = 108.5°, as DFT relaxed it. It started from the Materials Project's entry mp-5152, which PET-MAD relaxed first."], "structure_relaxed_by_PET_MAD": {"cell_angstrom": [[0.0, 7.463, 0.0], [-19.409, 0.0, 0.0], [0.0, 0.0, 30.176]], "elements": ["O", "O", "O", "O", "O", "O", "O", "O", "O", "O", "La", "La", "La", "La", "Si", "Si", "Si", "Si", "La", "La", "La", "La", "O", "O", "O", "O", "O", "O", "O", "O", "O", "O", "O", "O", "O", "O", "O", "O", "O", "O", "O", "O", "La", "La", "La", "La", "Si", "Si", "Si", "Si", "La", "La", "La", "La", "O", "O", "O", "O", "O", "O", "O", "O", "O", "O", "O", "O", "O", "O", "O", "O", "O", "O", "O", "O", "La", "La", "La", "La", "Si", "Si", "Si", "Si", "La", "La", "La", "La", "O", "O", "O", "O", "O", "O", "O", "O", "O", "O", "O", "O", "O", "O", "O", "O", "O", "O", "O", "O", "La", "La", "La", "La", "Si", "Si", "Si", "Si", "La", "La", "La", "La", "O", "O", "O", "O", "O", "O", "O", "O", "O", "O", "Rh", "Rh", "Rh", "Rh", "Rh", "Rh", "Rh", "Rh", "Rh", "Rh", "Rh", "Rh", "Rh", "Rh", "Rh", "Rh", "Rh", "Rh", "Rh", "Rh", "Rh", "Rh", "Rh", "Rh", "Rh", "Rh", "Rh", "Rh", "Rh", "Rh", "Rh", "Rh", "Rh", "Rh", "Rh", "Rh", "Rh", "Rh", "Rh", "Rh", "Rh", "Rh", "Rh", "Rh", "Rh", "Rh", "Rh", "Rh", "Rh", "Rh", "Rh", "Rh", "Rh", "Rh", "Rh", "Rh", "Rh", "Rh", "Rh", "Rh", "Rh", "Rh", "Rh", "Rh", "Rh", "Rh", "Rh", "Rh", "Rh", "Rh", "Rh", "Rh", "Rh", "Rh", "Rh", "Rh", "Rh", "Rh", "Rh", "Rh"], "positions_angstrom": [[-1.15, 0.616, 5.5], [-10.854, 0.616, 5.5], [-4.599, 3.894, 5.762], [-14.304, 3.894, 5.762], [-7.136, 2.738, 5.928], [-16.841, 2.738, 5.928], [-2.465, 5.598, 6.047], [-12.169, 5.598, 6.047], [-7.154, 6.542, 6.165], [-16.858, 6.542, 6.165], [-2.511, 2.685, 6.361], [-12.216, 2.685, 6.361], [-8.574, 0.905, 6.425], [-18.278, 0.905, 6.425], [-1.699, 6.926, 6.542], [-11.404, 6.926, 6.542], [-5.698, 3.066, 6.633], [-15.403, 3.066, 6.633], [-8.412, 4.7, 6.858], [-18.116, 4.7, 6.858], [-4.842, 6.151, 6.825], [-14.547, 6.151, 6.825], [-0.263, 2.878, 7.126], [-9.968, 2.878, 7.126], [-4.922, 1.775, 7.206], [-14.626, 1.775, 7.206], [-0.341, 6.518, 7.402], [-10.046, 6.518, 7.402], [-2.771, 0.322, 7.454], [-12.476, 0.322, 7.454], [-6.142, 4.211, 7.765], [-15.847, 4.211, 7.765], [-2.663, 3.203, 8.635], [-12.368, 3.203, 8.635], [-6.057, 7.144, 8.937], [-15.762, 7.144, 8.937], [-8.469, 0.986, 8.927], [-18.174, 0.986, 8.927], [-3.936, 5.603, 9.116], [-13.64, 5.603, 9.116], [-8.627, 4.664, 9.195], [-18.332, 4.664, 9.195], [-3.975, 1.092, 9.443], [-13.679, 1.092, 9.443], [-0.358, 2.798, 9.576], [-10.063, 2.798, 9.576], [-3.194, 4.318, 9.734], [-12.899, 4.318, 9.734], [-7.126, 0.577, 9.789], [-16.83, 0.577, 9.789], [-0.274, 6.537, 9.946], [-9.979, 6.537, 9.946], [-6.35, 4.889, 10.086], [-16.055, 4.889, 10.086], [-1.666, 0.945, 10.34], [-11.371, 0.945, 10.34], [-6.379, 1.868, 10.385], [-16.083, 1.868, 10.385], [-1.83, 4.703, 10.556], [-11.535, 4.703, 10.556], [-4.241, 3.455, 10.637], [-13.946, 3.455, 10.637], [-7.688, 6.955, 10.896], [-17.392, 6.955, 10.896], [-4.112, 0.527, 11.87], [-13.846, 0.538, 11.849], [-7.54, 3.997, 12.089], [-17.262, 4.022, 12.112], [-0.265, 2.776, 12.164], [-9.933, 2.725, 12.135], [-5.397, 5.615, 12.351], [-15.16, 5.658, 12.356], [-0.426, 6.537, 12.413], [-10.126, 6.514, 12.37], [-5.418, 2.585, 12.691], [-15.154, 2.581, 12.702], [-1.823, 0.961, 12.788], [-11.536, 0.942, 12.754], [-4.653, 6.892, 12.977], [-14.366, 6.909, 12.965], [-8.593, 3.128, 12.986], [-18.315, 3.152, 13.006], [-1.76, 4.679, 13.174], [-11.45, 4.644, 13.126], [-7.848, 6.34, 13.239], [-17.56, 6.435, 13.282], [-3.148, 2.806, 13.598], [-12.887, 2.791, 13.563], [-7.838, 1.868, 13.632], [-17.575, 1.849, 13.598], [-3.303, 6.506, 13.825], [-12.986, 6.478, 13.737], [-5.707, 0.287, 13.883], [-15.34, 0.323, 13.947], [-9.159, 4.236, 14.056], [-18.874, 4.261, 14.096], [-5.562, 3.176, 15.027], [-15.384, 3.108, 15.072], [-9.0, 7.164, 15.21], [-18.656, 7.264, 15.391], [-1.691, 1.025, 15.365], [-11.385, 1.004, 15.278], [-6.942, 5.547, 15.444], [-16.564, 5.615, 15.375], [-1.862, 4.705, 15.644], [-11.531, 4.622, 15.514], [-6.926, 1.101, 15.969], [-16.522, 1.18, 16.114], [-3.295, 2.808, 16.089], [-12.936, 2.82, 16.034], [-6.138, 4.313, 16.057], [-15.763, 4.396, 16.027], [-0.299, 0.756, 16.183], [-10.081, 0.509, 16.105], [-3.169, 6.573, 16.42], [-12.917, 6.556, 16.26], [-9.326, 4.74, 16.407], [-18.992, 4.731, 16.436], [-4.732, 0.927, 16.813], [-14.184, 0.972, 16.911], [-9.323, 1.709, 16.865], [-18.958, 2.124, 16.624], [-4.788, 4.758, 16.863], [-14.311, 4.773, 16.632], [-7.214, 3.409, 16.913], [-16.768, 3.693, 17.112], [-0.837, 7.232, 17.403], [-10.648, 6.757, 17.056], [-9.272, 4.746, 19.197], [-9.204, 8.557, 18.974], [-11.203, 6.625, 19.033], [-13.131, 4.732, 19.077], [-11.228, 10.368, 19.063], [-13.243, 8.497, 18.867], [-15.127, 6.598, 19.078], [-17.04, 4.723, 18.998], [-15.088, 10.339, 19.124], [-17.024, 8.451, 19.125], [-18.946, 6.599, 19.033], [-20.95, 4.707, 19.089], [-19.017, 10.286, 18.991], [-21.002, 8.487, 19.028], [-22.823, 6.584, 19.219], [-24.723, 4.8, 18.999], [-22.834, 10.347, 19.132], [-24.717, 8.425, 18.845], [-7.36, 6.595, 19.028], [-7.274, 10.398, 18.98], [-7.279, 4.749, 20.894], [-7.283, 8.512, 20.802], [-9.24, 6.69, 20.891], [-11.254, 4.752, 20.894], [-9.261, 10.319, 20.917], [-11.241, 8.486, 20.848], [-13.134, 6.637, 20.854], [-15.074, 4.759, 20.902], [-13.167, 10.306, 20.881], [-15.104, 8.445, 20.905], [-17.096, 6.531, 20.844], [-18.986, 4.682, 20.853], [-17.041, 10.338, 20.906], [-18.972, 8.462, 20.934], [-20.885, 6.589, 20.923], [-22.864, 4.721, 20.958], [-20.895, 10.297, 20.882], [-22.862, 8.482, 20.934], [-24.826, 6.631, 20.879], [-24.798, 10.325, 20.861], [-9.268, 4.74, 22.782], [-9.268, 8.471, 22.782], [-11.209, 6.606, 22.782], [-13.15, 4.74, 22.782], [-11.209, 10.337, 22.782], [-13.15, 8.471, 22.782], [-15.091, 6.606, 22.782], [-17.032, 4.74, 22.782], [-15.091, 10.337, 22.782], [-17.032, 8.471, 22.782], [-18.973, 6.606, 22.782], [-20.914, 4.74, 22.782], [-18.973, 10.337, 22.782], [-20.914, 8.471, 22.782], [-22.855, 6.606, 22.782], [-24.796, 4.74, 22.782], [-22.855, 10.337, 22.782], [-24.796, 8.471, 22.782], [-7.328, 6.606, 22.782], [-7.328, 10.337, 22.782], [-7.328, 4.74, 24.676], [-7.328, 8.471, 24.676], [-9.268, 6.606, 24.676], [-11.209, 4.74, 24.676], [-9.268, 10.337, 24.676], [-11.209, 8.471, 24.676], [-13.15, 6.606, 24.676], [-15.091, 4.74, 24.676], [-13.15, 10.337, 24.676], [-15.091, 8.471, 24.676], [-17.032, 6.606, 24.676], [-18.973, 4.74, 24.676], [-17.032, 10.337, 24.676], [-18.973, 8.471, 24.676], [-20.914, 6.606, 24.676], [-22.855, 4.74, 24.676], [-20.914, 10.337, 24.676], [-22.855, 8.471, 24.676], [-24.796, 6.606, 24.676], [-24.796, 10.337, 24.676]]}, "structure_relaxed_by_DFT": {"cell_angstrom": [[0.0, 7.463, 0.0], [-19.409, 0.0, 0.0], [0.0, 0.0, 30.176]], "elements": ["O", "O", "O", "O", "O", "O", "O", "O", "O", "O", "La", "La", "La", "La", "Si", "Si", "Si", "Si", "La", "La", "La", "La", "O", "O", "O", "O", "O", "O", "O", "O", "O", "O", "O", "O", "O", "O", "O", "O", "O", "O", "O", "O", "La", "La", "La", "La", "Si", "Si", "Si", "Si", "La", "La", "La", "La", "O", "O", "O", "O", "O", "O", "O", "O", "O", "O", "O", "O", "O", "O", "O", "O", "O", "O", "O", "O", "La", "La", "La", "La", "Si", "Si", "Si", "Si", "La", "La", "La", "La", "O", "O", "O", "O", "O", "O", "O", "O", "O", "O", "O", "O", "O", "O", "O", "O", "O", "O", "O", "O", "La", "La", "La", "La", "Si", "Si", "Si", "Si", "La", "La", "La", "La", "O", "O", "O", "O", "O", "O", "O", "O", "O", "O", "Rh", "Rh", "Rh", "Rh", "Rh", "Rh", "Rh", "Rh", "Rh", "Rh", "Rh", "Rh", "Rh", "Rh", "Rh", "Rh", "Rh", "Rh", "Rh", "Rh", "Rh", "Rh", "Rh", "Rh", "Rh", "Rh", "Rh", "Rh", "Rh", "Rh", "Rh", "Rh", "Rh", "Rh", "Rh", "Rh", "Rh", "Rh", "Rh", "Rh", "Rh", "Rh", "Rh", "Rh", "Rh", "Rh", "Rh", "Rh", "Rh", "Rh", "Rh", "Rh", "Rh", "Rh", "Rh", "Rh", "Rh", "Rh", "Rh", "Rh", "Rh", "Rh", "Rh", "Rh", "Rh", "Rh", "Rh", "Rh", "Rh", "Rh", "Rh", "Rh", "Rh", "Rh", "Rh", "Rh", "Rh", "Rh", "Rh", "Rh"], "positions_angstrom": [[-1.15, 0.616, 5.5], [-10.854, 0.616, 5.5], [-4.599, 3.894, 5.762], [-14.304, 3.894, 5.762], [-7.136, 2.738, 5.928], [-16.841, 2.738, 5.928], [-2.465, 5.598, 6.047], [-12.169, 5.598, 6.047], [-7.154, 6.542, 6.165], [-16.858, 6.542, 6.165], [-2.511, 2.685, 6.361], [-12.216, 2.685, 6.361], [-8.574, 0.905, 6.425], [-18.278, 0.905, 6.425], [-1.699, 6.926, 6.542], [-11.404, 6.926, 6.542], [-5.698, 3.066, 6.633], [-15.403, 3.066, 6.633], [-8.412, 4.7, 6.858], [-18.116, 4.7, 6.858], [-4.842, 6.151, 6.825], [-14.547, 6.151, 6.825], [-0.263, 2.878, 7.126], [-9.968, 2.878, 7.126], [-4.922, 1.775, 7.206], [-14.626, 1.775, 7.206], [-0.341, 6.518, 7.402], [-10.046, 6.518, 7.402], [-2.771, 0.322, 7.454], [-12.476, 0.322, 7.454], [-6.142, 4.211, 7.765], [-15.847, 4.211, 7.765], [-2.663, 3.203, 8.635], [-12.368, 3.203, 8.635], [-6.057, 7.144, 8.937], [-15.762, 7.144, 8.937], [-8.469, 0.986, 8.927], [-18.174, 0.986, 8.927], [-3.936, 5.603, 9.116], [-13.64, 5.603, 9.116], [-8.627, 4.664, 9.195], [-18.332, 4.664, 9.195], [-3.975, 1.092, 9.443], [-13.679, 1.092, 9.443], [-0.358, 2.798, 9.576], [-10.063, 2.798, 9.576], [-3.194, 4.318, 9.734], [-12.899, 4.318, 9.734], [-7.126, 0.577, 9.789], [-16.83, 0.577, 9.789], [-0.274, 6.537, 9.946], [-9.979, 6.537, 9.946], [-6.35, 4.889, 10.086], [-16.055, 4.889, 10.086], [-1.666, 0.945, 10.34], [-11.371, 0.945, 10.34], [-6.379, 1.868, 10.385], [-16.083, 1.868, 10.385], [-1.83, 4.703, 10.556], [-11.535, 4.703, 10.556], [-4.241, 3.455, 10.637], [-13.946, 3.455, 10.637], [-7.688, 6.955, 10.896], [-17.392, 6.955, 10.896], [-4.102, 0.504, 11.857], [-13.854, 0.529, 11.839], [-7.522, 3.984, 12.084], [-17.232, 4.013, 12.114], [-0.228, 2.747, 12.18], [-9.919, 2.704, 12.115], [-5.403, 5.594, 12.355], [-15.174, 5.641, 12.369], [-0.399, 6.538, 12.419], [-10.119, 6.51, 12.357], [-5.414, 2.562, 12.664], [-15.13, 2.578, 12.693], [-1.823, 0.948, 12.768], [-11.528, 0.924, 12.722], [-4.641, 6.869, 12.967], [-14.356, 6.89, 12.95], [-8.577, 3.103, 12.968], [-18.276, 3.137, 13.012], [-1.717, 4.668, 13.165], [-11.416, 4.622, 13.088], [-7.826, 6.32, 13.224], [-17.528, 6.396, 13.284], [-3.128, 2.811, 13.582], [-12.865, 2.781, 13.542], [-7.816, 1.84, 13.603], [-17.504, 1.862, 13.626], [-3.284, 6.483, 13.809], [-12.964, 6.446, 13.693], [-5.686, 0.276, 13.874], [-15.31, 0.295, 13.964], [-9.149, 4.208, 14.041], [-18.824, 4.263, 14.095], [-5.556, 3.176, 14.99], [-15.282, 3.157, 15.098], [-8.985, 7.162, 15.188], [-18.616, 7.286, 15.391], [-1.65, 1.05, 15.319], [-11.378, 0.991, 15.227], [-6.942, 5.55, 15.428], [-16.505, 5.597, 15.495], [-1.823, 4.705, 15.622], [-11.533, 4.62, 15.474], [-6.915, 1.103, 15.921], [-16.482, 1.162, 16.075], [-3.294, 2.82, 16.017], [-12.89, 2.802, 15.98], [-6.137, 4.306, 16.021], [-15.682, 4.378, 16.12], [-0.273, 0.786, 16.154], [-10.073, 0.508, 16.066], [-3.156, 6.581, 16.384], [-12.892, 6.552, 16.165], [-9.31, 4.748, 16.374], [-18.958, 4.741, 16.431], [-4.732, 0.916, 16.769], [-14.17, 0.942, 16.863], [-9.343, 1.727, 16.825], [-18.941, 2.156, 16.635], [-4.792, 4.755, 16.838], [-14.237, 4.752, 16.792], [-7.216, 3.396, 16.872], [-16.616, 3.593, 17.214], [-0.836, 7.282, 17.38], [-10.662, 6.774, 17.024], [-9.333, 4.722, 19.14], [-9.265, 8.513, 18.921], [-11.284, 6.587, 18.988], [-13.236, 4.709, 18.916], [-11.286, 10.336, 19.004], [-13.272, 8.464, 18.835], [-15.202, 6.587, 19.032], [-17.133, 4.732, 18.971], [-15.191, 10.28, 19.019], [-17.101, 8.405, 19.071], [-19.002, 6.553, 18.97], [-20.994, 4.687, 19.04], [-19.089, 10.232, 18.888], [-21.06, 8.459, 18.977], [-22.893, 6.556, 19.155], [-24.799, 4.76, 18.955], [-22.889, 10.324, 19.073], [-24.761, 8.42, 18.804], [-7.399, 6.588, 19.002], [-7.351, 10.36, 18.939], [-7.335, 4.723, 20.833], [-7.358, 8.482, 20.787], [-9.307, 6.661, 20.829], [-11.343, 4.72, 20.818], [-9.322, 10.293, 20.853], [-11.31, 8.458, 20.798], [-13.207, 6.596, 20.806], [-15.146, 4.723, 20.854], [-13.249, 10.296, 20.811], [-15.167, 8.436, 20.857], [-17.133, 6.526, 20.832], [-19.045, 4.673, 20.816], [-17.12, 10.308, 20.84], [-19.037, 8.44, 20.875], [-20.952, 6.564, 20.864], [-22.925, 4.692, 20.896], [-20.94, 10.277, 20.84], [-22.911, 8.454, 20.875], [-24.879, 6.61, 20.835], [-24.86, 10.295, 20.807], [-9.331, 4.713, 22.725], [-9.331, 8.445, 22.725], [-11.272, 6.579, 22.725], [-13.213, 4.713, 22.725], [-11.272, 10.31, 22.725], [-13.213, 8.445, 22.725], [-15.154, 6.579, 22.725], [-17.095, 4.713, 22.725], [-15.154, 10.31, 22.725], [-17.095, 8.445, 22.725], [-19.036, 6.579, 22.725], [-20.977, 4.713, 22.725], [-19.036, 10.31, 22.725], [-20.977, 8.445, 22.725], [-22.918, 6.579, 22.725], [-24.858, 4.713, 22.725], [-22.918, 10.31, 22.725], [-24.858, 8.445, 22.725], [-7.39, 6.579, 22.725], [-7.39, 10.31, 22.725], [-7.39, 4.713, 24.619], [-7.39, 8.445, 24.619], [-9.331, 6.579, 24.619], [-11.272, 4.713, 24.619], [-9.331, 10.31, 24.619], [-11.272, 8.445, 24.619], [-13.213, 6.579, 24.619], [-15.154, 4.713, 24.619], [-13.213, 10.31, 24.619], [-15.154, 8.445, 24.619], [-17.095, 6.579, 24.619], [-19.036, 4.713, 24.619], [-17.095, 10.31, 24.619], [-19.036, 8.445, 24.619], [-20.977, 6.579, 24.619], [-22.918, 4.713, 24.619], [-20.977, 10.31, 24.619], [-22.918, 8.445, 24.619], [-24.858, 6.579, 24.619], [-24.858, 10.31, 24.619]]}, "run_times": ["search of a film's placings with PET-MAD (208 atoms): 290 s on 16 vCPUs (AMD EPYC).", "r²SCAN+rVV10 relaxation of a slab (208 atoms): 763 s on 60 vCPUs (AMD EPYC).", "r²SCAN+rVV10 relaxation of a slab, 4 runs (80 to 128 atoms): 47 to 1,508 s each on 16 vCPUs (AMD EPYC).", "r²SCAN+rVV10 levels of a slab (208 atoms): 383 s on 60 vCPUs (AMD EPYC)."]}